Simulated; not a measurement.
{"formula": "RbH", "space_group": "Pm-3m", "property": "band gap", "method": {"name": "HSE06, without phonons or spin–orbit coupling, but for the values that name the coupling", "program": "dft", "known_error": "In our tests on 150 semiconductors to which it gave 1 to 4 eV, HSE06 missed the measured gap by 0.3 eV on average, and was up to about 1 eV too narrow in ionic ones."}, "values": {"band_gap_eV": 3.32, "gap_type": "indirect", "valence_top_at": "R", "conduction_bottom_at": "X", "least_direct_gap_eV": 4.3, "least_direct_gap_at": "X", "band_gap_with_spin_orbit_eV": 3.32}, "measured": ["Measured on RbH (Fm-3m): band gap 4.91 eV (powder, optical transmission).", "Measured on RbH (Fm-3m): optical gap 4.91 eV (at an unstated temperature, by optical transmission)."], "structure": {"cell": {"a": 3.57}, "sites": [["Rb", "1a", 0, 0, 0], ["H", "1b", 0.5, 0.5, 0.5]], "relaxed_in": "r²SCAN", "starting_structure": "a calculated one from the Alexandria database"}, "ground_state": {"method": "r²SCAN", "program": "dft", "energy_above_hull_meV_per_atom": 36, "band_gap_eV": 2.94, "magnetic_order": "none"}, "notes_on_the_results": {"notes": ["Spin–orbit coupling doesn't change the gap in r²SCAN on this structure, and so is taken not to change HSE06's.", "The remaining notes are on the crystal's structure and ground state.", "The crystal lies 36 meV per atom above another structure of this formula, a measured one (COD 4106785) in space group Fm-3m."]}, "run_times": {"this_property": ["HSE06 single point (2 atoms, 256 k-points): 5 s on 16 vCPUs (Intel Xeon).", "r²SCAN+SOC single point with band energies (2 atoms, 256 k-points, with a search for the band edges over many further k-points): 3 s on 4 vCPUs (AMD EPYC).", "Together these used 92 vCPU-seconds.", "Of these, the runs added for a study of the band edges with spin–orbit coupling (methods run: r²SCAN+SOC) used 12 vCPU-seconds.", "A calculation may also rest on runs that weren't added for it."]}}